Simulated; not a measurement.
{"material": "monolayer MoS₂ on In(001)", "family": "contacts to monolayer semiconductors", "design": {"channel": "MoS2", "contact": "In", "face": "(001)"}, "system": "monolayer MoS₂ on In(001)", "channel": "MoS₂", "contact": "In", "contact_structure": "body-centred tetragonal", "contact_face": "(001)", "method": "One unstrained sheet on a slab of the contact, relaxed in r²SCAN+rVV10 by our DFT code, with 0.1 eV of Gaussian smearing, from a structure that the learned potential PET-MAD had chosen and relaxed. The free sheet's HSE06 band edges, with spin–orbit shifts from r²SCAN in VASP, are placed by the electrostatic potential at the sheet's innermost atoms. The values are the cells' weighted mean.", "check_against_measurements": {"summary": "Against published spectra of 18 monolayers on clean conductors (such as those of Bruix et al.), hole barriers were 0.20 eV off (root mean square, and 0.64 at worst), and the change from one channel to another 0.13 eV off, while three monolayer transistors' electron barriers (Xing et al. and Liu et al.) were 0.16 to 0.63 eV under the calculated ones. The change from one contact to another is much less sure: in those spectra it was 0.23 eV off, no better than predicting no change (0.20), and in devices, mostly of thicker flakes that were calculated as one sheet, it was 0.34 eV off against 0.42, a gain that rests on one laboratory's series, with only 5 of 14 large calculated changes measured at half their size or more. One more measured contact gave no result, as its relaxation didn't settle. A later comparison, with one spectrum each of MoSSe, WSSe, PtTe₂, phosphorene, arsenene and PbI₂ (such as that of Sakano et al.), was worse: their hole barriers were 0.38 eV off (0.73 for phosphorene), and a change of channel 0.41 eV, against 0.73 for predicting none. Beyond those, only the dichalcogenides of Mo and W, PtSe₂, InSe and GaSe were compared. The other properties, the metallic compounds and most of the other contacts weren't.", "properties": {"electron barrier": {"bar": "missed, with an error of 0.23 eV in a change of contact in spectra, against 0.20 for predicting no change, though it met the bar in devices and, over all the spectra, for a change of channel", "least_change_taken_as_resolved": "0.45 eV"}, "hole barrier": {"bar": "missed, with an error of 0.23 eV in a change of contact in spectra, against 0.20 for predicting no change, though it met the bar in devices and, over all the spectra, for a change of channel", "least_change_taken_as_resolved": "0.45 eV"}}, "failed": {"a barrier's change between two contacts, against spectra": "an error in a change of 0.23 eV, against a bar of 0.40 and 0.20 for predicting no change, though it beat that against devices"}}, "limits": "This is an ideal, clean and static contact to an undoped sheet, unlike a metal that is evaporated straight onto one. The free sheet's edges are moved rigidly, which leaves out the contact's screening of the gap and the mixing of their states. Barriers read from transistors can be far lower. Only pure Fe, Co and Ni have spin, and no charge density wave is looked for. The sheet can shift one thin slab's work function by up to about 0.3 eV.", "definitions": "The electron barrier is the sheet's conduction edge less the Fermi level, and the hole barrier the Fermi level less its valence edge. The spacing is between the two facing planes of atoms. The work of separation parts the two without letting either relax.", "free_sheet": {"structure": "2H", "lattice_A": [3.172, 3.172], "ionisation_energy_eV": 6.305, "electron_affinity_eV": 4.228}, "values": {"electron_barrier_eV": 0.357, "hole_barrier_eV": 1.721, "work_function_of_slab_underside_eV": 4.083, "vacuum_level_change_on_adding_sheet_eV": 0.517, "rigid_work_of_separation_J_per_m2": 0.427, "spacing_between_outer_planes_A": 3.104}, "cells": [{"contact_thickness": "4 planes", "contact_strains": [0.027, -0.0118], "area_A2": 52.29, "weight": 0.5, "values": {"electron_barrier_eV": 0.332, "hole_barrier_eV": 1.745, "work_function_of_slab_underside_eV": 4.071, "vacuum_level_change_on_adding_sheet_eV": 0.504, "rigid_work_of_separation_J_per_m2": 0.416, "spacing_between_outer_planes_A": 3.118}, "largest_force_eV_per_A": 0.01, "structure_from_learned_potential": {"cell_A": [[3.172, 0.0, 0.0], [0.0, 16.484, 0.0], [0.0, 0.0, 27.748]], "symbols": ["Mo", "S", "S", "Mo", "S", "S", "Mo", "S", "S", "Mo", "S", "S", "Mo", "S", "S", "Mo", "S", "S", "In", "In", "In", "In", "In", "In", "In", "In", "In", "In", "In", "In", "In", "In", "In", "In", "In", "In", "In", "In"], "positions_A": [[2.243, 6.414, 19.171], [2.241, 8.249, 20.727], [2.242, 8.244, 17.61], [3.828, 9.16, 19.164], [3.829, 10.992, 20.726], [3.83, 10.997, 17.609], [2.243, 11.909, 19.167], [2.242, 13.734, 20.737], [2.245, 13.748, 17.622], [3.829, 14.656, 19.181], [3.829, 16.484, 20.748], [3.83, 16.492, 17.637], [2.243, 17.404, 19.19], [2.242, 19.238, 20.748], [2.245, 19.232, 17.631], [3.829, 20.15, 19.184], [3.829, 21.989, 20.736], [3.832, 21.977, 17.619], [-0.056, 13.216, 14.404], [0.026, 9.904, 14.396], [0.043, 6.58, 14.404], [-0.064, 3.262, 14.386], [0.068, -0.006, 14.433], [1.586, 11.539, 11.884], [1.586, 8.242, 11.884], [1.586, 4.945, 11.884], [1.586, 1.648, 11.884], [1.586, 14.835, 11.884], [3.172, 9.89, 9.464], [3.172, 6.594, 9.464], [3.172, 3.297, 9.464], [3.172, 0.0, 9.464], [3.172, 13.187, 9.464], [1.586, 8.242, 7.0], [1.586, 4.945, 7.0], [1.586, 1.648, 7.0], [1.586, 14.835, 7.0], [1.586, 11.539, 7.0]]}, "structure_after_dft": {"cell_A": [[3.172, 0.0, 0.0], [0.0, 16.484, 0.0], [0.0, 0.0, 27.748]], "symbols": ["Mo", "S", "S", "Mo", "S", "S", "Mo", "S", "S", "Mo", "S", "S", "Mo", "S", "S", "Mo", "S", "S", "In", "In", "In", "In", "In", "In", "In", "In", "In", "In", "In", "In", "In", "In", "In", "In", "In", "In", "In", "In"], "positions_A": [[2.247, 6.418, 19.141], [2.245, 8.25, 20.691], [2.244, 8.248, 17.569], [3.831, 9.164, 19.135], [3.833, 10.987, 20.701], [3.833, 11.004, 17.582], [2.247, 11.911, 19.152], [2.245, 13.731, 20.725], [2.246, 13.754, 17.606], [3.831, 14.658, 19.176], [3.832, 16.488, 20.738], [3.832, 16.492, 17.623], [2.246, 17.406, 19.182], [2.245, 19.247, 20.728], [2.245, 19.229, 17.609], [3.831, 20.153, 19.165], [3.833, 21.996, 20.703], [3.833, 21.975, 17.585], [-0.077, 13.209, 14.471], [0.012, 9.904, 14.484], [0.065, 6.584, 14.484], [-0.112, 3.273, 14.471], [0.104, -0.001, 14.479], [1.586, 11.539, 11.975], [1.586, 8.242, 11.975], [1.586, 4.945, 11.975], [1.586, 1.648, 11.975], [1.586, 14.835, 11.975], [3.172, 9.89, 9.43], [3.172, 6.594, 9.43], [3.172, 3.297, 9.43], [3.172, 0.0, 9.43], [3.172, 13.187, 9.43], [1.586, 8.242, 6.963], [1.586, 4.945, 6.963], [1.586, 1.648, 6.963], [1.586, 14.835, 6.963], [1.586, 11.539, 6.963]]}}, {"contact_thickness": "5 planes", "contact_strains": [0.027, -0.0118], "area_A2": 52.29, "weight": 0.5, "values": {"electron_barrier_eV": 0.382, "hole_barrier_eV": 1.696, "work_function_of_slab_underside_eV": 4.095, "vacuum_level_change_on_adding_sheet_eV": 0.531, "rigid_work_of_separation_J_per_m2": 0.437, "spacing_between_outer_planes_A": 3.089}, "largest_force_eV_per_A": 0.007, "structure_from_learned_potential": {"cell_A": [[3.172, 0.0, 0.0], [0.0, 16.484, 0.0], [0.0, 0.0, 30.249]], "symbols": ["Mo", "S", "S", "Mo", "S", "S", "Mo", "S", "S", "Mo", "S", "S", "Mo", "S", "S", "Mo", "S", "S", "In", "In", "In", "In", "In", "In", "In", "In", "In", "In", "In", "In", "In", "In", "In", "In", "In", "In", "In", "In", "In", "In", "In", "In", "In"], "positions_A": [[2.252, 6.415, 21.67], [2.249, 8.25, 23.224], [2.25, 8.244, 20.108], [3.836, 9.161, 21.662], [3.837, 10.992, 23.224], [3.839, 10.999, 20.109], [2.252, 11.909, 21.667], [2.251, 13.734, 23.237], [2.254, 13.751, 20.124], [3.837, 14.657, 21.683], [3.838, 16.485, 23.249], [3.84, 16.493, 20.14], [2.253, 17.405, 21.692], [2.251, 19.239, 23.248], [2.253, 19.231, 20.133], [3.838, 20.151, 21.684], [3.838, 21.99, 23.234], [3.841, 21.976, 20.118], [-0.046, 13.209, 16.862], [0.014, 9.902, 16.855], [0.034, 6.588, 16.862], [-0.057, 3.274, 16.844], [0.04, -0.003, 16.882], [1.586, 11.539, 14.363], [1.586, 8.242, 14.363], [1.586, 4.945, 14.363], [1.586, 1.648, 14.363], [1.586, 14.835, 14.363], [3.172, 9.89, 11.909], [3.172, 6.594, 11.909], [3.172, 3.297, 11.909], [3.172, 0.0, 11.909], [3.172, 13.187, 11.909], [1.586, 8.242, 9.456], [1.586, 4.945, 9.456], [1.586, 1.648, 9.456], [1.586, 14.835, 9.456], [1.586, 11.539, 9.456], [3.172, 6.594, 7.0], [3.172, 3.297, 7.0], [3.172, 0.0, 7.0], [3.172, 13.187, 7.0], [3.172, 9.89, 7.0]]}, "structure_after_dft": {"cell_A": [[3.172, 0.0, 0.0], [0.0, 16.484, 0.0], [0.0, 0.0, 30.249]], "symbols": ["Mo", "S", "S", "Mo", "S", "S", "Mo", "S", "S", "Mo", "S", "S", "Mo", "S", "S", "Mo", "S", "S", "In", "In", "In", "In", "In", "In", "In", "In", "In", "In", "In", "In", "In", "In", "In", "In", "In", "In", "In", "In", "In", "In", "In", "In", "In"], "positions_A": [[2.256, 6.419, 21.538], [2.254, 8.251, 23.089], [2.254, 8.252, 19.966], [3.84, 9.167, 21.535], [3.842, 10.984, 23.107], [3.842, 11.012, 19.986], [2.257, 11.913, 21.56], [2.255, 13.73, 23.14], [2.256, 13.759, 20.02], [3.84, 14.66, 21.592], [3.842, 16.491, 23.154], [3.842, 16.492, 20.038], [2.257, 17.406, 21.596], [2.255, 19.253, 23.135], [2.256, 19.226, 20.016], [3.841, 20.155, 21.569], [3.842, 22.001, 23.102], [3.843, 21.974, 19.982], [-0.066, 13.197, 16.908], [0.0, 9.894, 16.919], [0.064, 6.588, 16.918], [-0.11, 3.284, 16.904], [0.091, -0.001, 16.91], [1.586, 11.539, 14.461], [1.586, 8.242, 14.461], [1.586, 4.945, 14.461], [1.586, 1.648, 14.461], [1.586, 14.835, 14.461], [3.172, 9.89, 11.988], [3.172, 6.594, 11.988], [3.172, 3.297, 11.988], [3.172, 0.0, 11.988], [3.172, 13.187, 11.988], [1.586, 8.242, 9.54], [1.586, 4.945, 9.54], [1.586, 1.648, 9.54], [1.586, 14.835, 9.54], [1.586, 11.539, 9.54], [3.172, 6.594, 7.123], [3.172, 3.297, 7.123], [3.172, 0.0, 7.123], [3.172, 13.187, 7.123], [3.172, 9.89, 7.123]]}}], "run_times": ["starting structure from the learned potential PET-MAD, 2 runs (38 to 43 atoms): 28 to 32 s each on 16 vCPUs (AMD EPYC).", "r²SCAN+rVV10 relaxation in our DFT code, 2 runs (38 to 43 atoms): 138 to 295 s each on 16 vCPUs (AMD EPYC, Intel Xeon).", "r²SCAN+rVV10 single point in our DFT code, 2 runs (38 to 43 atoms): 79 to 143 s each on 16 vCPUs (Intel Xeon).", "r²SCAN+rVV10 single points on the whole and its two parts in our DFT code, 2 runs (38 to 43 atoms): 107 to 182 s each on 16 vCPUs (AMD EPYC, Intel Xeon)."]}